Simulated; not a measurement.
{"film": "amorphous In–Zn oxide (In:Zn = 1:5)", "defect": "one added H", "method": "Plane-wave PAW DFT in VASP 6.6.1, with the potentials In_d, Ga_d_GW, Zn, O and H, at 450 eV, in a periodic amorphous cell of about 72 metal atoms, made self-consistent at the one k-point (¼, ¼, ¼). Each run begins with a rough one in PBEsol, which in a charged cell gives a BRMIX warning, as it starts from neutral atoms. Every run is a single point at a structure that r²SCAN relaxed in our DFT code, in a cell that a learned potential had quenched. A defect's structure is a minimum from a search about one site. It needn't be the lowest there, nor its charge the stable one. The cell has one defect for about 100 O, and a uniform background cancels any charge. Its O are matched to the perfect film's by the least movement, which also names any vacant site, and a distance from the defect is from the nearest of that site and its H. r²SCAN and LAK are meta-GGAs, and HSE06 is a screened hybrid. A hyperfine coupling, as ESR or ENDOR sees it, is between the cell's one unpaired electron and a nucleus, with the atoms at rest, scalar relativity and no spin–orbit coupling. It has an isotropic (Fermi contact) part and a dipolar one, and its principal values include both. The core's polarisation is included for O, and left out for the metals. The nuclear g-factors are 5.586 for ¹H, −0.758 for ¹⁷O, 1.231 for ¹¹⁵In, 1.344 for ⁶⁹Ga and 0.350 for ⁶⁷Zn, from PySCF's table. An atom's spin is that within its own sphere, so the atoms' spins add up to less than one, and H's small sphere holds only about 37% of a neutral H atom's. The spread is the share of the atoms over which the spin lies, by the participation ratio of their spins' sizes. The pattern's standard deviation is that in field of all the ESR lines together, resolved splittings included, from the couplings of all the cell's In, Ga and H, taken as those isotopes, over all directions, at a g of 2 and in a much greater field. It isn't one line's width, and where one nucleus gives most of it, ESR may see separate lines. In, Ga and Zn count as bonded to O within 2.65, 2.35 and 2.5 Å, and to H within 2.45, 2.2 and 2.25, and H to O within 1.3.", "film's_making": "The film is modelled by 6 cubic, periodic and stoichiometric cells of 150 atoms, with no surface and no hydrogen of their own. A learned potential cooled each from a melt, at 30 K/ps from 1,900 to 700 K, at no pressure. Most compositions were cooled more slowly, but those like this one then tend to crystallise. 2 more of this film's cells were dropped for beginning to crystallise. r²SCAN relaxed the cells to zero pressure, though a cube keeps a shear stress of about 1 GPa, and aged them: it put a vacancy (neutral, and +2) or a proton at each O, or a hydride beside each metal atom, relaxed, undid that and relaxed again, and kept any form that was over 0.04 eV lower with no O–O or metal–metal bond. A wider search can still find lower ones. A sputtered or ALD film isn't made so, and its structure may differ.", "known_errors": "Such a form is almost never the stable one, and many sites have none. Of about 2,100, 99% lay over the mean of the two neighbouring charges in HSE06, and a neutral H atom by 1.7 to 3.2 eV. In eight small radicals in r²SCAN, each element's largest principal values were on average within 3% of those of PySCF with all electrons. In another, whose spin lies in a p orbital of O, r²SCAN's isotropic part there was 50% too large, and HSE06's 4%. At a Zn with spin in its d shell, the core's term that is left out can exceed the isotropic coupling. In six defects' cells in r²SCAN, four k-points moved the largest isotropic coupling by at most 3%, though in three the gap closed, so a larger cell, which wasn't tried, might not hold the electron so. LAK's and HSE06's values are at r²SCAN's structure, and would differ at their own. No second code has repeated a film.", "lab_check": "Against the largest principal values at ten nuclei, of interstitial Zn in ZnSe, H in CaF₂, muonium in MgO and the radicals ZnH, GaO and InO, HSE06's median miss was 5%, with eight within 30%, which passes our bars of 15% and three quarters. r²SCAN's was 5%, and LAK's 6%. But the only Ga and In among them, in GaO and InO, were 46 and 68% too small in HSE06, 30 and 44% in r²SCAN, and 10 and 12% in LAK. We found no measured coupling of a vacancy, or in a film.", "series": "Hyperfine couplings: added H atoms in amorphous In–Zn oxide (In:Zn = 1:5)", "cell": {"name": "cell 4, site 113", "atoms_with_no_defect": "In12 Zn60 O78", "side_Å": 12.29, "film's_density_g/cm³": 5.92}, "charge": "0", "hydrogen_is": "H on metal", "about_this_form": ["This form is a minimum in r²SCAN, but not in HSE06. Relaxing it in HSE06 in our DFT code led to another structure, with a move of 1.6 Å and a formation energy about 2.4 eV lower, whose highest electron lies in the conduction band. All values here, HSE06's included, are at r²SCAN's structure."], "electrons": "one fewer than O²⁻, OH⁻, H⁻ and H₂ need, as with a neutral H atom or a hole on O", "energy_over_the_mean_of_the_two_neighbouring_charges'_forms_(at_−1,_the_one_that_was_searched_as_H⁻_on_metal)_in_HSE06_in_dft,_which_is_positive_if_this_form_is_never_the_stable_one_eV": 2.25, "spin's_spread": {"r²SCAN": 0.086, "LAK": 0.086, "HSE06": 0.06}, "atom_with_the_most_spin_in_its_sphere": {"r²SCAN": "O 131", "LAK": "O 131", "HSE06": "O 131"}, "nuclei,_which_are_any_H_and_the_atoms_with_the_most_spin_or_contact_density": [{"nucleus": "¹H of atom 150", "neighbours_(and_how_many_O_each_metal_has)": "Zn at 1.71 Å (3 O), Zn at 1.82 Å (4 O), Zn at 2.12 Å (4 O); nearest O at 2.51 and 2.62 Å", "spin_in_s,_p_and_d": {"r²SCAN": "0.115 0.001 0.000", "LAK": "0.111 0.000 0.000", "HSE06": "0.157 0.000 0.000"}, "isotropic_coupling_MHz": {"HSE06": 598}, "principal_values_MHz": {"HSE06": [595, 597, 601]}}, {"nucleus": "¹⁷O of atom 131", "neighbours_(and_how_many_O_each_metal_has)": "Zn at 1.91 Å (4 O), Zn at 1.92 Å (4 O), Zn at 1.92 Å (4 O)", "from_the_defect_Å": 2.51, "in_the_perfect_film": "Zn at 1.94 Å (4 O), Zn at 1.99 Å (4 O), Zn at 2.01 Å (4 O), Zn at 2.05 Å (4 O)", "moved_from_there_Å": 0.73, "spin_in_s,_p_and_d": {"r²SCAN": "0.003 0.137 0.000", "LAK": "0.003 0.140 0.000", "HSE06": "0.004 0.176 0.000"}, "isotropic_coupling_MHz": {"HSE06": -18.7}, "principal_values_MHz": {"HSE06": [14.4, 14.9, -85.3]}}, {"nucleus": "¹⁷O of atom 129", "neighbours_(and_how_many_O_each_metal_has)": "Zn at 1.93 Å (4 O), Zn at 1.96 Å (4 O), Zn at 1.98 Å (4 O), Zn at 2.07 Å (4 O)", "from_the_defect_Å": 2.62, "in_the_perfect_film": "Zn at 1.91 Å (4 O), Zn at 1.96 Å (4 O), Zn at 2.01 Å (4 O), Zn at 2.24 Å (4 O)", "moved_from_there_Å": 1.17, "spin_in_s,_p_and_d": {"r²SCAN": "0.002 0.088 0.000", "LAK": "0.003 0.093 0.000", "HSE06": "0.003 0.090 0.000"}, "isotropic_coupling_MHz": {"HSE06": -14.3}, "principal_values_MHz": {"HSE06": [2.8, 3.1, -48.7]}}, {"nucleus": "⁶⁷Zn of atom 70", "neighbours": "O at 1.93, 1.99, 2.00 and 2.04 Å; H at 1.82 Å; nearest metal Zn at 2.86 Å", "from_the_defect_Å": 1.82, "in_the_perfect_film": "O at 1.91, 1.91, 2.01 and 2.03 Å; nearest metal Zn at 2.64 Å", "moved_from_there_Å": 0.17, "spin_in_s,_p_and_d": {"r²SCAN": "-0.010 -0.006 0.073", "LAK": "-0.010 -0.007 0.078", "HSE06": "-0.013 -0.006 0.066"}, "isotropic_coupling_MHz": {"HSE06": -55.0}, "principal_values_MHz": {"HSE06": [-41.4, -55.3, -68.2]}}, {"nucleus": "⁶⁷Zn of atom 20", "neighbours": "O at 1.89, 1.92 and 2.07 Å; H at 1.71 Å; nearest metal Zn at 2.69 Å", "from_the_defect_Å": 1.71, "in_the_perfect_film": "O at 1.92, 1.94, 2.05 and 2.17 Å; nearest metal Zn at 2.67 Å", "moved_from_there_Å": 0.24, "spin_in_s,_p_and_d": {"r²SCAN": "0.001 0.020 0.032", "LAK": "0.001 0.019 0.032", "HSE06": "0.001 0.026 0.032"}, "isotropic_coupling_MHz": {"HSE06": 0.7}, "principal_values_MHz": {"HSE06": [-4.7, -10.2, 17.0]}}, {"nucleus": "⁶⁷Zn of atom 31", "neighbours": "O at 1.92, 1.93, 1.99 and 2.00 Å; H at 2.12 Å; nearest metal Zn at 2.69 Å", "from_the_defect_Å": 2.12, "in_the_perfect_film": "O at 1.93, 1.94, 1.95 and 2.00 Å; nearest metal Zn at 2.67 Å", "moved_from_there_Å": 0.19, "spin_in_s,_p_and_d": {"r²SCAN": "-0.005 -0.005 0.031", "LAK": "-0.005 -0.005 0.032", "HSE06": "-0.007 -0.007 0.027"}, "isotropic_coupling_MHz": {"HSE06": -28.3}, "principal_values_MHz": {"HSE06": [-23.5, -33.5]}}, {"nucleus": "⁶⁷Zn of atom 33", "neighbours": "O at 1.87, 1.91, 1.98 and 2.01 Å; nearest metal Zn at 2.77 Å", "from_the_defect_Å": 3.29, "in_the_perfect_film": "O at 1.91, 1.93, 2.01 and 2.05 Å; nearest metal Zn at 2.65 Å", "moved_from_there_Å": 0.32, "spin_in_s,_p_and_d": {"r²SCAN": "-0.002 -0.001 0.012", "LAK": "-0.002 -0.002 0.012", "HSE06": "-0.002 -0.001 0.006"}, "isotropic_coupling_MHz": {"HSE06": -6.8}, "principal_values_MHz": {"HSE06": [-5.5, -6.8, -7.9]}}, {"nucleus": "⁶⁷Zn of atom 34", "neighbours": "O at 1.92, 1.93, 1.96 and 1.97 Å; nearest metal Zn at 2.79 Å", "from_the_defect_Å": 3.03, "in_the_perfect_film": "O at 1.93, 1.94, 1.97 and 2.01 Å; nearest metal Zn at 2.73 Å", "moved_from_there_Å": 0.15, "spin_in_s,_p_and_d": {"r²SCAN": "-0.002 -0.003 0.012", "LAK": "-0.002 -0.003 0.013", "HSE06": "-0.002 -0.003 0.008"}, "isotropic_coupling_MHz": {"HSE06": -8.7}, "principal_values_MHz": {"HSE06": [-6.9, -9.1, -10.0]}}], "ESR_pattern's_standard_deviation_mT": {"whole": {"r²SCAN": 8.3, "LAK": 7.9, "HSE06": 10.9}, "without_the_nucleus_that_adds_most": {"r²SCAN": 2.3, "LAK": 2.2, "HSE06": 2.3}}, "run_times": ["r²SCAN single point with spin, and hyperfine couplings, in VASP (151 atoms): 2,669 s on 16 vCPUs (Intel Xeon).", "LAK single point with spin, and hyperfine couplings, in VASP (151 atoms): 1,368 s on 16 vCPUs (Intel Xeon).", "HSE06 single point with spin, and hyperfine couplings, in VASP (151 atoms): 3,274 s on 32 vCPUs (Intel Xeon)."]}